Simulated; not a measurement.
{"material": "amorphous Hf₀.₉In₀.₁O₁.₉₅ on GaN", "family": "amorphous insulators on GaN and silicon carbide", "design": {"channel": "GaN", "host": "Hf", "guest": "In", "share": 0.1, "nitrogen": 0}, "what": "one cell of amorphous Hf₀.₉In₀.₁O₁.₉₅", "formula": "Hf32In4O70", "method": "Quenched from the melt with the learned potential PET-MAD, which also gave the vibrations, and relaxed with its cell in r²SCAN (our DFT code). The gap with vibrations is from one snapshot, so its difference from the gap at rest is noisy. A gap is at Γ. It passes over one filled level for every 20 anions, and up to as many empty ones that are spread over fewer than ten atoms. The optical permittivity is from r²SCAN in VASP.", "check_against_measurements": {"summary": "Barriers for holes were compared with 18 photoemission values from three groups, mostly of simple oxides on GaN. A change of insulator within one group's values was 0.63 eV off, against 1.03 eV for predicting no change, but among the metal oxides alone it was hardly better than predicting no change. Barriers for electrons failed the same check (1.6 eV off, no better than no change), and oxynitrides, the interface's own dipole and the other properties are unchecked.", "properties": {"barrier for holes": {"bar": "missed, with an error in a change of 0.63 eV, where 0.5 was allowed and predicting no change gives 1.03", "least_change_taken_as_resolved": "0.65 eV"}}, "failed": {"barrier for electrons": "an error in a change of 1.63 eV, against a bar of 0.50 and 1.60 for predicting no change"}}, "known_limit": "Against 12 measured cases on GaN and SiC, ten of this method's conduction edges were within about 0.8 eV, as often high as low. MgO's was about 3 eV too low, and that of an oxide of Al and Ti 1.5 eV too high. So a change in the barrier for electrons between insulators was no better than predicting none.", "caveats": ["By our own rule, a cell is partly crystallised if its cations' strongest Bragg peak is over half a perfect crystal's. Glassy ones have 0.15 to 0.4 of it, and some lie between.", "The hybrid's gaps of these glasses can miss those of real films by about 2 eV either way. Silica's is 9.9 eV against a measured 8.9 (Afanas'ev and Stesmans, 2000), and MgO's barriers on GaN are 2.3 eV for holes and 0.1 for electrons, against a measured 1.2 and 2.8 (Supardan and colleagues, 2019)."], "quench_ps": 13.8, "partly_crystallised": false, "density_g_cm3": 8.741, "optical_permittivity_zz": 4.006, "gap_ev": {"r2scan": 4.155, "hse06": 5.226, "dielectric_dependent_pbe0": 5.974, "dielectric_dependent_pbe0_with_vibrations": 5.826}, "cations": {"Hf": {"anions_around": 6.656, "median_bond_angstrom": 2.107}, "In": {"anions_around": 5.25, "median_bond_angstrom": 2.152}}, "largest_force_left_ev_angstrom": 0.017, "structure_from_learned_potential": {"lattice_angstrom": [[11.19, 0.0, 0.0], [0.0, 11.19, 0.0], [0.0, 0.0, 11.19]], "sites_fractional": [["Hf", 0.8781, 0.9141, 0.1663], ["O", 0.0737, 0.1655, 0.6639], ["O", 0.2597, 0.547, 0.8704], ["Hf", 0.1949, 0.0092, 0.6511], ["O", 0.8709, 0.8228, 0.5334], ["O", 0.1601, 0.3321, 0.8226], ["O", 0.2531, 0.9699, 0.2163], ["In", 0.6439, 0.0735, 0.7477], ["O", 0.9926, 0.0526, 0.2815], ["O", 0.139, 0.506, 0.2253], ["O", 0.1682, 0.7672, 0.9237], ["O", 0.774, 0.9352, 0.3272], ["O", 0.1394, 0.634, 0.693], ["O", 0.3964, 0.265, 0.3701], ["Hf", 0.7478, 0.4593, 0.2267], ["Hf", 0.0145, 0.8552, 0.9113], ["In", 0.4004, 0.0974, 0.9436], ["O", 0.4632, 0.9462, 0.4651], ["Hf", 0.8042, 0.8453, 0.702], ["Hf", 0.513, 0.5956, 0.1787], ["O", 0.9387, 0.3292, 0.3325], ["Hf", 0.3342, 0.8318, 0.1457], ["Hf", 0.1175, 0.1568, 0.8774], ["O", 0.8263, 0.8389, 0.8873], ["O", 0.7339, 0.8282, 0.0991], ["O", 0.8178, 0.0279, 0.7016], ["O", 0.0794, 0.4877, 0.014], ["Hf", 0.0317, 0.7353, 0.5749], ["O", 0.5698, 0.9741, 0.161], ["O", 0.8604, 0.1287, 0.5002], ["O", 0.6788, 0.2316, 0.0129], ["O", 0.4798, 0.7784, 0.2423], ["Hf", 0.5943, 0.9056, 0.3339], ["Hf", 0.575, 0.6214, 0.7749], ["O", 0.0147, 0.9772, 0.0514], ["In", 0.2143, 0.2799, 0.578], ["O", 0.9192, 0.6028, 0.855], ["O", 0.7021, 0.6019, 0.1236], ["O", 0.3176, 0.3825, 0.0283], ["Hf", 0.773, 0.2735, 0.4345], ["Hf", 0.1304, 0.0887, 0.1695], ["O", 0.504, 0.1376, 0.6483], ["Hf", 0.5481, 0.3198, 0.6761], ["Hf", 0.0264, 0.3772, 0.1761], ["Hf", 0.3549, 0.3156, 0.2072], ["In", 0.6006, 0.383, 0.9556], ["O", 0.623, 0.7232, 0.9212], ["Hf", 0.9711, 0.4766, 0.448], ["O", 0.1122, 0.4063, 0.5141], ["O", 0.9164, 0.5404, 0.2456], ["Hf", 0.8956, 0.2023, 0.6854], ["Hf", 0.4649, 0.1376, 0.4712], ["Hf", 0.6476, 0.6019, 0.4945], ["O", 0.0324, 0.2261, 0.0617], ["Hf", 0.0379, 0.6744, 0.2361], ["O", 0.3663, 0.3518, 0.66], ["O", 0.0571, 0.642, 0.4182], ["O", 0.7731, 0.4737, 0.4155], ["O", 0.0991, 0.9847, 0.8151], ["O", 0.8637, 0.3515, 0.5771], ["O", 0.6218, 0.7771, 0.4635], ["O", 0.3956, 0.662, 0.0543], ["O", 0.2792, 0.1194, 0.7861], ["O", 0.2274, 0.115, 0.0126], ["O", 0.491, 0.4706, 0.8206], ["O", 0.9417, 0.3806, 0.7835], ["O", 0.0805, 0.9205, 0.5313], ["O", 0.3656, 0.4996, 0.2197], ["O", 0.7039, 0.2834, 0.2679], ["Hf", 0.8554, 0.2078, 0.0172], ["O", 0.1966, 0.7176, 0.1617], ["O", 0.4982, 0.6407, 0.593], ["O", 0.8545, 0.3749, 0.0952], ["O", 0.7126, 0.5166, 0.8772], ["O", 0.648, 0.475, 0.6413], ["O", 0.5837, 0.0296, 0.9121], ["O", 0.5693, 0.425, 0.1316], ["O", 0.9823, 0.8071, 0.7336], ["O", 0.9481, 0.7452, 0.0744], ["O", 0.2825, 0.1137, 0.5305], ["O", 0.5931, 0.0917, 0.3502], ["O", 0.4768, 0.2581, 0.864], ["O", 0.2944, 0.8553, 0.6556], ["O", 0.4413, 0.7411, 0.7806], ["Hf", 0.8198, 0.4952, 0.7196], ["Hf", 0.7927, 0.6752, 0.9824], ["O", 0.7287, 0.6744, 0.6867], ["O", 0.1841, 0.258, 0.2256], ["O", 0.7959, 0.0781, 0.1228], ["O", 0.4528, 0.1884, 0.1201], ["Hf", 0.3329, 0.374, 0.8465], ["O", 0.9282, 0.1597, 0.8627], ["Hf", 0.0687, 0.5009, 0.8386], ["Hf", 0.6213, 0.1487, 0.1712], ["Hf", 0.2651, 0.7167, 0.79], ["Hf", 0.2491, 0.5505, 0.0783], ["O", 0.4034, 0.9059, 0.9993], ["O", 0.616, 0.8916, 0.6887], ["O", 0.9735, 0.8288, 0.2979], ["O", 0.5868, 0.5577, 0.3368], ["Hf", 0.4805, 0.8228, 0.6001], ["O", 0.7106, 0.255, 0.7463], ["O", 0.6064, 0.2761, 0.5078], ["Hf", 0.9285, 0.9699, 0.4292], ["Hf", 0.5878, 0.8815, 0.0035], ["O", 0.9214, 0.5811, 0.5948]]}, "structure_after_r2scan": {"lattice_angstrom": [[11.247, -0.093, 0.345], [-0.093, 11.126, -0.223], [0.345, -0.223, 11.084]], "sites_fractional": [["Hf", 0.8727, 0.917, 0.1751], ["O", 0.0746, 0.1638, 0.6597], ["O", 0.2622, 0.5507, 0.8681], ["Hf", 0.202, 0.0104, 0.6448], ["O", 0.8756, 0.8225, 0.5406], ["O", 0.1604, 0.3359, 0.8143], ["O", 0.2446, 0.9687, 0.2163], ["In", 0.645, 0.0839, 0.7473], ["O", 0.9838, 0.0574, 0.2788], ["O", 0.1291, 0.507, 0.2317], ["O", 0.1629, 0.7837, 0.9203], ["O", 0.7846, 0.926, 0.3464], ["O", 0.1406, 0.64, 0.6961], ["O", 0.4547, 0.2315, 0.3179], ["Hf", 0.7417, 0.4587, 0.2285], ["Hf", 0.0065, 0.8604, 0.9113], ["In", 0.396, 0.0859, 0.9337], ["O", 0.4717, 0.9424, 0.4615], ["Hf", 0.7987, 0.8515, 0.7095], ["Hf", 0.5086, 0.592, 0.1798], ["O", 0.9421, 0.3328, 0.3269], ["Hf", 0.3411, 0.8328, 0.1519], ["Hf", 0.1126, 0.1586, 0.8797], ["O", 0.8036, 0.85, 0.9049], ["O", 0.7133, 0.8278, 0.1398], ["O", 0.8211, 0.0354, 0.7095], ["O", 0.079, 0.4975, 0.0135], ["Hf", 0.0345, 0.7365, 0.579], ["O", 0.5375, 0.978, 0.173], ["O", 0.8643, 0.1305, 0.5038], ["O", 0.684, 0.217, 0.0158], ["O", 0.4749, 0.7674, 0.2497], ["Hf", 0.6092, 0.8961, 0.323], ["Hf", 0.5702, 0.6255, 0.7839], ["O", 0.9862, 0.9989, 0.0405], ["In", 0.2139, 0.2845, 0.594], ["O", 0.9192, 0.6075, 0.8642], ["O", 0.6929, 0.5924, 0.1224], ["O", 0.3049, 0.375, 0.0266], ["Hf", 0.7802, 0.2673, 0.4282], ["Hf", 0.1341, 0.0932, 0.1729], ["O", 0.5148, 0.1364, 0.6412], ["Hf", 0.5516, 0.3246, 0.6733], ["Hf", 0.0154, 0.3875, 0.1617], ["Hf", 0.3639, 0.3137, 0.1939], ["In", 0.6108, 0.3643, 0.9486], ["O", 0.6129, 0.7226, 0.9401], ["Hf", 0.9834, 0.4718, 0.4511], ["O", 0.1192, 0.4056, 0.5161], ["O", 0.9066, 0.5466, 0.2203], ["Hf", 0.8999, 0.2104, 0.6859], ["Hf", 0.4777, 0.1301, 0.4659], ["Hf", 0.6449, 0.5945, 0.4891], ["O", 0.0382, 0.2285, 0.0631], ["Hf", 0.0322, 0.6772, 0.2318], ["O", 0.374, 0.3545, 0.6541], ["O", 0.0492, 0.6459, 0.4136], ["O", 0.7795, 0.4801, 0.4124], ["O", 0.0957, 0.9884, 0.8072], ["O", 0.8651, 0.3547, 0.5709], ["O", 0.6224, 0.7677, 0.4558], ["O", 0.3979, 0.6524, 0.0566], ["O", 0.2789, 0.1292, 0.781], ["O", 0.2184, 0.0972, 0.0044], ["O", 0.4924, 0.4692, 0.8255], ["O", 0.9463, 0.3881, 0.7725], ["O", 0.0877, 0.9179, 0.5319], ["O", 0.3574, 0.4977, 0.2238], ["O", 0.71, 0.2829, 0.266], ["Hf", 0.8557, 0.1851, 0.0346], ["O", 0.1951, 0.7192, 0.1566], ["O", 0.4993, 0.6373, 0.6], ["O", 0.8512, 0.3642, 0.0909], ["O", 0.7094, 0.5174, 0.8809], ["O", 0.6515, 0.4805, 0.6412], ["O", 0.5791, 0.0253, 0.9062], ["O", 0.5562, 0.4088, 0.1285], ["O", 0.9699, 0.8083, 0.7407], ["O", 0.9376, 0.7578, 0.0728], ["O", 0.2921, 0.1218, 0.5235], ["O", 0.623, 0.0819, 0.3572], ["O", 0.478, 0.255, 0.8533], ["O", 0.299, 0.8568, 0.6552], ["O", 0.4449, 0.7527, 0.7839], ["Hf", 0.8182, 0.4967, 0.7199], ["Hf", 0.7839, 0.6746, 0.9864], ["O", 0.7301, 0.6788, 0.7038], ["O", 0.2011, 0.2484, 0.2339], ["O", 0.7672, 0.0615, 0.1355], ["O", 0.4475, 0.1845, 0.0898], ["Hf", 0.3349, 0.3723, 0.8454], ["O", 0.9263, 0.1739, 0.8661], ["Hf", 0.0696, 0.5075, 0.8353], ["Hf", 0.597, 0.1576, 0.1844], ["Hf", 0.2691, 0.7212, 0.7918], ["Hf", 0.2497, 0.5488, 0.084], ["O", 0.4104, 0.8958, 0.0001], ["O", 0.6208, 0.8978, 0.6792], ["O", 0.9828, 0.8361, 0.2959], ["O", 0.5835, 0.5411, 0.3351], ["Hf", 0.4877, 0.8219, 0.5974], ["O", 0.7119, 0.2707, 0.7493], ["O", 0.6102, 0.2822, 0.5015], ["Hf", 0.935, 0.9675, 0.4352], ["Hf", 0.5992, 0.892, 0.0129], ["O", 0.9281, 0.5826, 0.6005]]}, "run_times": ["r²SCAN and HSE06 on the channel's crystal in our DFT code (4 atoms): 11 s on 16 vCPUs (Intel Xeon).", "melt, quench and vibrations of the glass with PET-MAD, 6 runs (106 atoms): 1,585 to 1,782 s each on 4 vCPUs (AMD EPYC, Intel Xeon).", "r²SCAN relaxation of the glass in our DFT code, 6 runs (106 atoms): 212 to 595 s each on 16 vCPUs (AMD EPYC).", "levels of the glass in our DFT code, once with HSE06 and twice with dielectric-dependent PBE0, 6 runs (106 atoms): 540 to 1,050 s each on 16 vCPUs (AMD EPYC).", "melt and quench of the insulator on the channel with PET-MAD, 10 runs (283 atoms): 709 to 3,453 s each on 16 vCPUs (AMD EPYC, Intel Xeon).", "r²SCAN relaxation of the stack in our DFT code, 10 runs (373 atoms): 553 to 808 s each on 16 vCPUs (AMD EPYC, Intel Xeon)."]}